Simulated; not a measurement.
{"formula": "RhZn", "space_group": "Pm-3m", "property": "phonon spectrum", "method": {"name": "harmonic phonons by finite displacements in r²SCAN", "program": "The DFT code for the forces and phonopy 4.13 for the interpolation, with our own scripts for the force constants and sums", "known_error": "In our tests on crystals that r²SCAN makes metals without moments, the entropy at 298 K was typically 2% from the measured one and at worst 13% too low (13 crystals), the highest optical frequency at Γ, without any longitudinal shift, typically 4% and at worst 14% (14), and the zone's boundary wasn't tested."}, "notes": ["The force constants are from frozen waves at 10 distinct wavevectors, on a superlattice that is at least 11 Å across.", "The electrons are smeared by 0.15 eV, which weakens any anomaly that comes from the Fermi surface.", "The sums over the modes are given whether or not the crystal survives to each temperature, and leave out anharmonicity, thermal expansion and the electrons' part.", "The k-points can move a metal's low modes far: in our tests a denser mesh raised one by half in one metal, and made a large imaginary one real in another.", "An instability that the Fermi surface causes between the calculated wavevectors could be missed, as could a weak one to a uniform strain.", "The Debye temperature is that of a Debye spectrum with the same mean frequency, and can lie far from the usual one, which rests on the sound waves.", "The dispersion's lines are in the reciprocal axes of the conventional cell, and run from Γ up to the wave that doubles the primitive cell. A point with * is interpolated, which is least sure for the lowest branches, and can make a real mode imaginary."], "structure": {"cell": {"a": 2.985}, "sites": [["Rh", "1a", 0, 0, 0], ["Zn", "1b", 0.5, 0.5, 0.5]], "relaxed_in": "r²SCAN", "starting_structure": "a calculated one from the Materials Project"}, "values": {"has_imaginary_modes": false, "highest_frequency_cm-1": 256, "optical_frequencies_at_gamma_cm-1": [228, 228, 228], "frequencies_at_zone_boundary_cm-1": {"M": [65, 65, 144, 176, 256, 256], "X": [140, 140, 183, 187, 187, 218], "R": [166, 166, 166, 208, 208, 208]}, "dispersion_cm-1": {"(ζ, 0, 0)": {"ζ = 0": [0, 0, 0, 228, 228, 228], "ζ = 1/8*": [46, 46, 64, 224, 224, 228], "ζ = 1/4": [88, 88, 121, 213, 213, 226], "ζ = 3/8*": [123, 123, 164, 198, 198, 223], "ζ = 1/2": [140, 140, 183, 187, 187, 218]}, "(ζ, ζ, 0)": {"ζ = 0": [0, 0, 0, 228, 228, 228], "ζ = 1/8*": [31, 62, 103, 218, 220, 230], "ζ = 1/4": [56, 110, 164, 201, 204, 238], "ζ = 3/8*": [66, 114, 137, 182, 242, 251], "ζ = 1/2": [65, 65, 144, 176, 256, 256]}, "(ζ, ζ, ζ)": {"ζ = 0": [0, 0, 0, 228, 228, 228], "ζ = 1/8*": [56, 56, 125, 210, 226, 226], "ζ = 1/4": [107, 107, 144, 215, 223, 223], "ζ = 3/8*": [126, 147, 147, 217, 217, 232], "ζ = 1/2": [166, 166, 166, 208, 208, 208]}}, "density_of_states": {"bin_width_cm-1": 20, "percent_of_modes": [0, 0, 1, 5, 7, 10, 12, 11, 4, 10, 12, 20, 7]}, "mean_frequency_cm-1": 169, "mean_frequency_by_element_cm-1": {"Rh": 151, "Zn": 187}, "debye_temperature_of_the_mean_frequency_K": 323, "widest_gap_cm-1": 0, "zero_point_energy_meV_per_atom": 31.3, "vibrational_free_energy_meV_per_atom": {"50 K": 31, "100 K": 28, "200 K": 10, "298 K": -19, "600 K": -150, "1000 K": -384}, "vibrational_entropy_J_per_K_mol_atoms": {"50 K": 2.7, "100 K": 10.2, "200 K": 23.5, "298 K": 32.6, "600 K": 49.5, "1000 K": 62.1}, "isochoric_heat_capacity_J_per_K_mol_atoms": {"50 K": 6.3, "100 K": 15.6, "200 K": 21.9, "298 K": 23.5, "600 K": 24.6, "1000 K": 24.8}, "isochoric_specific_heat_at_298_K_J_per_g_K": 0.279, "mean_on_site_force_constant_N_per_m": {"Rh": 155, "Zn": 145}, "rms_displacement_along_one_axis_at_298_K_Å": {"Rh": 0.073, "Zn": 0.076}, "rms_displacement_along_one_axis_at_0_K_Å": {"Rh": 0.036, "Zn": 0.04}}, "ground_state": {"method": "r²SCAN", "program": "dft", "energy_above_hull_meV_per_atom": 0, "magnetic_order": "none"}, "notes_on_the_results": {"notes": ["The zone's boundary is listed only where a wave doubles the cell. The softest mode there has 57% of its kinetic energy on Rh and 43% on Zn.", "The spectrum has no gap wider than 6 cm⁻¹."]}, "run_times": {"this_property": ["r²SCAN single point, 9 runs: from 5 s (2 atoms, 8,192 k-points) to 4.4 min (8 atoms, 2,048 k-points) on 4 vCPUs, summing to 13 min.", "r²SCAN single point, 2 runs (8 atoms, 2,048 k-points): 29 to 32 s each on 16 vCPUs (AMD EPYC).", "r²SCAN single point (8 atoms, 2,048 k-points): 5 s on one H100 GPU.", "phonopy, phonon spectrum and thermal properties from given force constants (2 atoms): 1 s on 4 vCPUs (AMD EPYC).", "phonopy, phonon density of states from given force constants (2 atoms): 2 s on 4 vCPUs (AMD EPYC).", "phonopy, phonon dispersion from given force constants (2 atoms): 2 s on 4 vCPUs (AMD EPYC).", "Together these used 69 vCPU-minutes and 5 s of an H100."]}}